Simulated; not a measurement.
{"material": "amorphous SiO₂/largely crystalline HfO₂ with an oxide layer of Yb", "family": "dipole layers between amorphous silica and largely crystalline hafnia", "design": {"dopant": "Yb", "codopant": null, "share": 50}, "added_cations_1e14_per_cm2": {"Yb": 7.26}, "method": "Learned potentials made this structure. NEP89 quenched the two films, and PET-MAD relaxed them, and then, with every mass set to 25 u, melted the middle of the stack at 5000 K, held it at 3200 K for 4.5 ps, cooled it to 1400 K in 9 ps and then to 100 K, and relaxed it. r²SCAN in VASP at 420 eV (PAW, Γ point, dipole correction) then relaxed it for up to 12 steps, towards 0.12 eV/Å. Atoms tagged 0 stayed where the potentials put them, and those tagged 2 moved as one body. A threshold shift is the vacuum step of a blank, which is the same stack with a layer of HfO₂, less this stack's. The learned potential is poor for open 4f shells, so it melted Lu in place of Yb, and only the DFT relaxation tells the two apart. There Yb is trivalent, with its 4f electrons held in the core, so their levels are left out of the gap. Our DFT code has no PAW file of Eu, Gd or Yb with 4f in the core, so VASP calculated these cells. The undoped ones are our DFT code's.", "check_against_measurements": "This method missed its check: for six elements, differences between mean shifts were 0.32 V off, where 0.25 was allowed and predicting no change gives 0.44. That supports a large change's direction, and not its size. The other quantities are unchecked. No measured shift was compared for Yb.", "limits": "There is no silicon channel, gate metal or fixed charge, and the layer was put at the interface by hand. The potentials have no explicit long-range electrostatics. PET-MAD's energies favour large dipoles more than r²SCAN's do, so it probably exaggerates differences between layers. The slab's free faces can set its gap. The melt's height is fixed by an assumed volume for each oxide, which the added thickness mostly repeats.", "note": "This is one small glass. Its step scatters from glass to glass by 0.6 to 1.2 V, depending on the layer, so only the mean of many is a prediction. A state's shares are of its weight inside VASP's PAW spheres, and another division would give other shares.", "zero_of_the_shifts": "The blank only adds HfO₂ to HfO₂, which should shift nothing, yet its vacuum step lies 0.26 ± 0.05 V from that of the stack with no layer, for an unknown cause. So the zero of these shifts is unsure by about that much, and those from the blank were mostly more negative than the measured ones.", "threshold_shift_of_all_cells_V": {"mean": -0.272, "standard_error": 0.088, "cells": 127, "mean_from_the_stack_with_no_layer": -0.004}, "r2SCAN": {"vacuum_step_hafnia_less_silica_eV": -0.483, "slab_gap_eV": 4.079, "highest_filled_state_shares": {"O": 0.82, "Si": 0.0, "Hf": 0.01, "Yb": 0.17}, "lowest_empty_state_shares": {"O": 0.14, "Si": 0.0, "Hf": 0.84, "Yb": 0.02}, "threshold_shift_V": -0.747, "largest_force_left_eV_per_angstrom": 0.475, "dopants": {"Yb": {"effective_coordination_number": 4.77, "oxygen_bond_angstrom": 2.18, "share_of_its_oxygens_on_Si": 0.45, "share_of_its_oxygens_on_Hf": 0.59}}, "Si_O_Si_bridges": 41, "oxygens_on_one_Si": 14, "O_O_bonds": 0}, "structure_from_the_learned_potentials": {"cell_angstrom": [10.5, 10.5, 29.0], "elements": "O Si O O Si Si O O O O O Si O Si O Si O O Si O O O O Si Si O Si O Si O Si O O O Si Si O O Si O O O Si O Si O Si Si Si O O O Si Si O O O Si O O O O O O O Si O O O O O O O O O Hf Hf O O O O O O O O Hf O O O O O O O Hf O O O O O O Hf Hf O O O O Hf O Hf Hf O O O Hf Hf O O O O Hf O O O Hf O Hf O O O Hf Hf Hf O Hf O Hf O Hf Hf Hf Hf O O Hf O Yb O Yb O O O O O Yb Yb Yb O O O O Yb O Yb Yb", "tags": "10000011001001100010110110111100101010111001000100110000111000100000101021221112222212211222121221111221111112211112122111212222222222111122111111111111111111111111", "positions_angstrom": [[8.886, 9.441, 9.59], [5.124, 1.172, 6.172], [5.323, 3.706, 8.51], [8.865, 1.651, 5.875], [7.66, 2.62, 6.394], [10.136, 1.412, 6.845], [4.441, 4.224, 12.377], [3.431, 0.203, 10.581], [8.237, 4.099, 6.141], [4.528, 6.225, 8.516], [10.265, 7.381, 12.958], [8.641, 9.618, 8.002], [7.549, 8.554, 5.15], [3.174, 4.681, 11.481], [2.164, 3.589, 12.342], [0.167, 6.698, 8.536], [8.772, 8.165, 7.3], [3.753, 8.69, 8.977], [2.752, 9.918, 9.353], [9.89, 0.076, 7.723], [8.668, 3.297, 10.022], [2.539, 6.115, 11.656], [0.75, 8.021, 7.74], [10.229, 10.112, 10.243], [3.999, 10.198, 12.065], [2.434, 0.303, 8.036], [6.147, 8.09, 11.527], [7.238, 4.229, 11.897], [0.598, 3.352, 12.006], [3.323, 4.31, 9.909], [5.025, 7.752, 8.56], [9.002, 6.321, 5.332], [6.328, 2.087, 10.286], [10.246, 2.674, 7.874], [9.469, 0.896, 12.658], [6.013, 2.256, 8.707], [9.127, 0.195, 14.054], [3.163, 4.462, 7.113], [10.056, 2.696, 9.484], [10.091, 4.41, 12.666], [4.069, 0.946, 13.063], [3.552, 1.296, 5.792], [1.809, 5.321, 6.81], [3.073, 8.983, 12.64], [9.44, 5.14, 6.36], [1.423, 5.681, 8.363], [2.34, 0.419, 6.426], [8.017, 4.947, 17.681], [8.935, 7.883, 5.691], [7.305, 10.165, 7.277], [1.244, 9.437, 10.007], [0.266, 1.885, 12.623], [4.047, 4.688, 8.505], [1.264, 8.144, 6.191], [5.156, 1.198, 7.81], [0.493, 4.634, 6.09], [6.03, 7.87, 9.86], [7.534, 2.86, 11.126], [10.294, 1.176, 9.958], [9.471, 5.82, 7.837], [0.996, 1.225, 6.02], [10.416, 8.448, 5.287], [9.367, 5.136, 16.803], [2.024, 6.709, 5.944], [6.22, 2.295, 5.682], [6.49, 9.203, 6.229], [7.465, 2.416, 7.998], [5.609, 8.139, 7.085], [10.36, 6.93, 10.114], [2.268, 9.375, 5.903], [0.625, 3.507, 10.377], [5.518, 10.246, 5.494], [4.446, 5.013, 23.8], [5.417, 8.486, 20.173], [6.93, 10.262, 22.032], [8.405, 3.262, 23.419], [9.906, 6.893, 19.495], [8.016, 6.051, 18.926], [8.55, 8.684, 18.756], [1.681, 3.259, 22.033], [4.448, 8.511, 23.796], [6.928, 3.263, 22.036], [9.653, 3.27, 21.832], [4.449, 1.512, 23.797], [4.353, 5.446, 18.539], [5.816, 5.013, 22.327], [4.406, 10.264, 21.84], [8.148, 5.862, 13.957], [5.509, 1.559, 20.078], [1.681, 6.758, 22.036], [2.006, 1.507, 23.847], [9.7, 1.514, 23.785], [8.061, 3.456, 18.342], [0.567, 5.009, 22.318], [0.121, 5.105, 20.071], [7.26, 8.513, 23.848], [2.005, 5.006, 23.848], [0.451, 1.394, 20.133], [5.222, 3.552, 14.889], [5.396, 2.995, 17.86], [4.78, 4.732, 16.5], [0.57, 8.508, 22.316], [4.402, 6.764, 21.841], [6.762, 5.135, 16.758], [8.268, 1.278, 19.74], [2.824, 10.195, 18.654], [6.906, 1.691, 18.329], [0.01, 0.058, 18.023], [4.53, 10.237, 19.64], [0.571, 1.508, 22.315], [7.261, 1.511, 23.846], [4.78, 6.16, 15.088], [0.525, 3.167, 17.949], [7.204, 9.094, 17.166], [4.53, 3.527, 19.588], [2.006, 8.51, 23.847], [1.362, 0.933, 16.256], [6.93, 6.762, 22.037], [1.683, 10.259, 22.03], [9.841, 0.751, 15.967], [0.75, 6.862, 17.927], [2.852, 4.193, 16.603], [9.699, 5.014, 23.792], [9.547, 10.209, 19.716], [9.701, 8.51, 23.788], [8.406, 6.76, 23.42], [4.401, 3.267, 21.842], [9.653, 6.763, 21.831], [7.259, 5.012, 23.85], [3.151, 3.258, 23.426], [8.407, 10.26, 23.417], [5.818, 1.511, 22.325], [9.656, 10.262, 21.831], [3.153, 10.258, 23.423], [2.956, 8.489, 15.776], [9.502, 4.525, 14.745], [2.912, 2.514, 19.314], [5.81, 6.644, 19.321], [3.153, 6.758, 23.426], [5.819, 8.512, 22.325], [1.617, 1.424, 18.282], [8.194, 1.674, 12.044], [6.01, 7.63, 17.661], [1.094, 4.936, 17.107], [0.274, 8.555, 20.211], [6.017, 5.215, 13.517], [6.826, 8.724, 15.225], [1.366, 8.878, 16.94], [7.709, 7.943, 11.962], [5.974, 4.854, 20.304], [5.373, 7.065, 12.531], [5.514, 9.569, 11.864], [9.437, 2.628, 15.231], [8.974, 6.158, 11.803], [1.429, 7.801, 11.804], [9.714, 3.143, 19.696], [0.792, 5.103, 15.183], [5.853, 10.368, 18.095], [9.9, 9.092, 15.853], [9.971, 10.033, 11.837], [4.555, 8.144, 14.566], [8.016, 0.63, 16.973], [3.652, 2.775, 13.83], [8.736, 8.452, 14.091]]}, "structure_after_r2SCAN": {"cell_angstrom": [10.5, 10.5, 29.0], "elements": "O Si O O Si Si O O O O O Si O Si O Si O O Si O O O O Si Si O Si O Si O Si O O O Si Si O O Si O O O Si O Si O Si Si Si O O O Si Si O O O Si O O O O O O O Si O O O O O O O O O Hf Hf O O O O O O O O Hf O O O O O O O Hf O O O O O O Hf Hf O O O O Hf O Hf Hf O O O Hf Hf O O O O Hf O O O Hf O Hf O O O Hf Hf Hf O Hf O Hf O Hf Hf Hf Hf O O Hf O Yb O Yb O O O O O Yb Yb Yb O O O O Yb O Yb Yb", "tags": "10000011001001100010110110111100101010111001000100110000111000100000101021221112222212211222121221111221111112211112122111212222222222111122111111111111111111111111", "positions_angstrom": [[8.908, 9.437, 9.582], [5.124, 1.172, 6.172], [5.323, 3.706, 8.51], [8.865, 1.651, 5.875], [7.66, 2.62, 6.394], [10.136, 1.412, 6.845], [4.458, 4.26, 12.352], [3.487, 0.289, 10.523], [8.237, 4.099, 6.141], [4.528, 6.225, 8.516], [10.313, 7.365, 12.864], [8.641, 9.618, 8.002], [7.549, 8.554, 5.15], [3.193, 4.696, 11.468], [2.183, 3.627, 12.335], [0.167, 6.698, 8.536], [8.772, 8.165, 7.3], [3.753, 8.69, 8.977], [2.786, 9.939, 9.353], [9.89, 0.076, 7.723], [8.706, 3.311, 9.956], [2.575, 6.144, 11.611], [0.75, 8.021, 7.74], [10.266, 10.097, 10.219], [4.052, 10.297, 12.013], [2.434, 0.303, 8.036], [6.214, 8.164, 11.438], [7.27, 4.294, 11.756], [0.635, 3.358, 11.972], [3.317, 4.302, 9.897], [5.025, 7.752, 8.56], [9.002, 6.321, 5.332], [6.336, 2.092, 10.275], [10.246, 2.674, 7.874], [9.474, 0.93, 12.566], [6.013, 2.256, 8.707], [9.027, 0.251, 13.931], [3.163, 4.462, 7.113], [10.096, 2.684, 9.476], [10.078, 4.403, 12.559], [4.09, 1.022, 13.036], [3.552, 1.296, 5.792], [1.809, 5.321, 6.81], [3.138, 9.05, 12.531], [9.44, 5.14, 6.36], [1.423, 5.681, 8.363], [2.34, 0.419, 6.426], [8.136, 5.052, 17.434], [8.935, 7.883, 5.691], [7.305, 10.165, 7.277], [1.291, 9.443, 10.004], [0.293, 1.886, 12.566], [4.047, 4.688, 8.505], [1.264, 8.144, 6.191], [5.156, 1.198, 7.81], [0.493, 4.634, 6.09], [6.087, 7.924, 9.786], [7.559, 2.898, 11.048], [10.324, 1.164, 9.941], [9.471, 5.82, 7.837], [0.996, 1.225, 6.02], [10.416, 8.448, 5.287], [9.571, 5.188, 16.651], [2.024, 6.709, 5.944], [6.22, 2.295, 5.682], [6.49, 9.203, 6.229], [7.465, 2.416, 7.998], [5.609, 8.139, 7.085], [10.377, 6.959, 10.097], [2.268, 9.375, 5.903], [0.683, 3.492, 10.342], [5.518, 10.246, 5.494], [4.583, 5.108, 23.331], [5.439, 8.665, 19.756], [7.067, 10.357, 21.563], [8.542, 3.357, 22.95], [10.041, 6.926, 19.101], [8.149, 6.151, 18.651], [8.608, 8.783, 18.393], [1.817, 3.354, 21.564], [4.585, 8.606, 23.328], [7.064, 3.358, 21.568], [9.79, 3.366, 21.363], [4.585, 1.607, 23.328], [4.2, 5.423, 18.226], [5.952, 5.108, 21.858], [4.542, 10.359, 21.371], [8.209, 5.902, 13.815], [5.754, 1.681, 19.707], [1.817, 6.854, 21.567], [2.143, 1.602, 23.378], [9.837, 1.609, 23.316], [8.168, 3.527, 18.029], [0.704, 5.104, 21.85], [0.298, 5.177, 19.682], [7.397, 8.608, 23.379], [2.142, 5.102, 23.38], [0.615, 1.451, 19.694], [5.419, 3.595, 14.695], [5.544, 3.107, 17.538], [4.932, 4.784, 16.241], [0.707, 8.603, 21.847], [4.539, 6.859, 21.372], [6.937, 5.216, 16.434], [8.445, 1.366, 19.352], [2.844, 10.08, 18.15], [7.046, 1.772, 18.003], [0.144, 0.124, 17.62], [4.486, 10.47, 19.206], [0.707, 1.603, 21.847], [7.398, 1.606, 23.378], [4.862, 6.207, 14.892], [0.896, 3.262, 17.679], [7.158, 9.154, 16.956], [4.614, 3.54, 19.231], [2.143, 8.605, 23.378], [1.466, 1.128, 15.869], [7.066, 6.857, 21.568], [1.82, 10.355, 21.562], [9.929, 0.773, 15.703], [0.96, 6.865, 17.577], [3.045, 4.033, 16.048], [9.836, 5.11, 23.324], [9.654, 10.273, 19.296], [9.837, 8.606, 23.319], [8.543, 6.855, 22.951], [4.537, 3.362, 21.373], [9.79, 6.858, 21.362], [7.395, 5.107, 23.381], [3.288, 3.353, 22.957], [8.544, 10.356, 22.948], [5.954, 1.606, 21.856], [9.793, 10.358, 21.362], [3.29, 10.353, 22.954], [3.016, 8.401, 15.495], [9.534, 4.57, 14.625], [3.349, 2.006, 18.941], [5.609, 6.756, 19.052], [3.289, 6.853, 22.957], [5.955, 8.608, 21.856], [1.764, 1.399, 17.849], [8.221, 1.714, 11.946], [5.993, 7.619, 17.388], [1.373, 4.972, 16.749], [0.394, 8.629, 19.75], [6.096, 5.242, 13.363], [6.898, 8.77, 15.033], [1.484, 8.827, 16.683], [7.775, 8.0, 11.85], [6.019, 4.932, 19.836], [5.433, 7.108, 12.388], [5.566, 9.638, 11.798], [9.447, 2.681, 15.072], [9.005, 6.164, 11.723], [1.483, 7.824, 11.789], [9.897, 3.206, 19.256], [0.892, 5.055, 14.895], [5.837, 10.515, 17.719], [10.109, 9.153, 15.528], [10.002, 10.034, 11.813], [4.662, 8.171, 14.337], [8.102, 0.617, 16.704], [3.654, 2.859, 13.911], [8.812, 8.508, 13.915]]}, "run_times": ["melt and quench of 2 cells with the learned potential PET-MAD, 64 runs (164 atoms): 2,050 to 5,884 s each on 4 vCPUs (AMD EPYC, Intel Xeon).", "r²SCAN relaxation in VASP, 128 runs (164 atoms): 921 to 14,231 s each on 16 vCPUs (AMD EPYC, Intel Xeon).", "HSE06 single point in VASP, 4 runs (164 atoms): 1,206 to 1,840 s each on 16 vCPUs (AMD EPYC)."]}